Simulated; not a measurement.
{"material": "amorphous Ta₇₇Nb₂₃ oxide", "family": "optical oxide films and glasses", "design": {"base": "Ta", "second": "Nb", "second_percent": 23, "third": null, "third_percent": 0, "fourth": null, "fourth_percent": 0}, "nominal_atomic_percent": {"Nb": 6.57, "O": 71.43, "Ta": 22.0}, "method": "One cell of this glass, which learned potentials quenched from the melt and DFT then relaxed. One cell's values scatter about the glass's. Springs kept the hot anions from pairing. So fast a quench leaves more disorder than a real glass has, and the composition may really crystallise or unmix. VASP then calculated the cells in r²SCAN+rVV10 at one k-point, without spin. A cell counts as relaxed if no force is over 0.15 eV/Å. A learned potential proposes how the ions follow a strain or a field, and directions in which it slides are pinned. That can leave one cell's modulus a fifth too high. The moduli are Voigt's averages, an upper bound. Neighbours are counted within 1.32 times the cation's usual distance to its three nearest anions, and their means are over the cations. The mean bond length averages each kind of bond's median. The formation energy is from the elements' crystals and molecules, whose runs had their own cutoff and k-meshes, with no correction. The electrons' responses are plain r²SCAN's. The spectrum is of independent electrons on a finer mesh, with the empty bands raised by HSE06's shift. Tauc's line is fitted where α is 30,000 to 200,000 per cm, and no gap is given where it ends well below the cells' lowest transitions. The index is at 633 nm, from ε∞ in a finite field, with that spectrum's dispersion.", "check_against_measurements": {"summary": "Against measurements on dense films and bulk glasses of oxides and oxynitrides, this method's mean error, and its root-mean-square error in a change, were: density 1% low and 5% (45 cases); Young's modulus 18% low and 21% (29 cases); index 1% high and 3% (34 cases); dielectric constant κ 3% low and 37% (76 cases); Tauc gap 13% low and 23% (31 cases, and 1 with no value). Over amorphous materials of all sorts, they were 1% high and 2% for 50 bond lengths, and 1% high and 13% for 53 coordination numbers. No formation energy or thermal conductivity was compared.", "properties": {"density": {"bar": "met", "least_change_taken_as_resolved": "12%"}, "Young's modulus": {"bar": "missed, with an error in a change of 21% (23% among films), against a bar of 11% and 64% for predicting no change", "least_change_taken_as_resolved": "26%"}, "refractive index": {"bar": "missed, with an error in a change of 4.1% among films, against a bar of 3.5% and 19% for predicting no change", "least_change_taken_as_resolved": "7%"}, "dielectric constant κ": {"bar": "missed, with an error in a change of 37% (45% among films), against a bar of 15% and 90% for predicting no change", "least_change_taken_as_resolved": "57%"}, "Tauc gap": {"bar": "missed, with an error in a change of 23%, against a bar of 9% and 39% for predicting no change", "least_change_taken_as_resolved": "26%"}, "mean bond length": {"bar": "missed, with an error in a change of 2.7% among films, against a bar of 2% and 22% for predicting no change", "least_change_taken_as_resolved": "4%"}, "mean coordination number": {"bar": "missed, with an error in a change of 13% (15% among films), against a bar of 10% and 69% for predicting no change", "least_change_taken_as_resolved": "17%"}}}, "atoms_in_the_cell": {"Nb": 6, "O": 70, "Ta": 22}, "density_g_per_cm3": 6.748, "youngs_modulus_gpa": 106.743, "mean_coordination": 5.75, "mean_bond_length_angstrom": 1.969, "formation_energy_ev_per_atom": -2.986, "bulk_modulus_gpa": 81.565, "shear_modulus_gpa": 41.635, "failures": [], "structure_from_the_learned_potential": {"cubic_cell_side_angstrom": 11.183, "positions_angstrom": {"Nb": [[0.233, 2.885, 0.192], [0.792, 8.961, 6.057], [8.058, 1.107, 5.245], [9.016, 7.347, 1.546], [7.113, 4.871, 2.616], [9.326, 7.37, 4.6]], "O": [[1.75, 7.4, 6.393], [0.491, 1.323, 3.931], [1.386, 5.19, 3.953], [6.979, 2.751, 10.52], [1.018, 2.758, 9.581], [5.28, 9.358, 2.482], [2.146, 9.833, 7.251], [6.132, 8.007, 10.677], [10.057, 2.377, 8.108], [8.034, 6.595, 3.25], [4.189, 9.96, 0.233], [6.247, 4.681, 4.289], [5.787, 9.33, 7.474], [0.727, 0.911, 7.53], [9.611, 0.599, 6.046], [7.576, 8.742, 1.375], [3.162, 0.557, 5.715], [3.87, 6.816, 0.122], [0.353, 3.355, 2.095], [8.088, 1.123, 8.553], [0.525, 4.987, 8.029], [7.154, 11.124, 1.168], [0.602, 4.773, 10.909], [7.32, 7.33, 7.83], [9.334, 4.702, 9.469], [5.359, 6.586, 2.301], [10.52, 10.961, 9.712], [3.184, 5.079, 9.078], [9.216, 8.823, 3.194], [1.396, 10.107, 4.708], [10.056, 6.664, 0.15], [2.82, 7.793, 3.404], [9.722, 2.533, 10.875], [9.901, 7.532, 8.891], [2.656, 2.521, 7.453], [10.401, 6.554, 2.712], [5.593, 5.484, 7.014], [0.389, 3.311, 5.781], [5.678, 5.101, 10.07], [8.351, 3.686, 2.574], [4.315, 1.57, 0.354], [7.545, 3.78, 7.83], [3.333, 4.07, 0.266], [1.382, 6.819, 9.553], [7.632, 6.112, 0.888], [8.044, 2.936, 5.286], [1.616, 6.473, 1.332], [1.058, 1.132, 0.507], [0.163, 7.981, 4.345], [4.723, 2.944, 9.102], [8.363, 5.76, 5.64], [5.783, 4.296, 1.282], [2.615, 0.297, 9.62], [8.25, 8.552, 5.562], [4.66, 0.472, 8.011], [6.722, 0.45, 6.261], [5.379, 3.101, 6.302], [3.889, 7.342, 7.928], [10.63, 9.727, 7.197], [8.384, 10.045, 8.008], [9.915, 9.165, 0.781], [2.921, 4.961, 6.575], [2.658, 2.572, 3.952], [6.39, 10.585, 9.972], [2.894, 0.163, 2.381], [5.253, 7.739, 5.195], [10.028, 0.315, 1.67], [8.011, 0.176, 3.64], [10.283, 7.4, 6.353], [1.528, 9.841, 0.466]], "Ta": [[2.729, 0.38, 7.642], [4.211, 3.796, 7.482], [0.959, 3.224, 3.934], [1.152, 6.768, 3.087], [2.215, 6.212, 7.799], [6.384, 10.974, 8.123], [9.934, 0.327, 7.961], [0.706, 2.996, 7.702], [7.067, 4.469, 6.026], [2.479, 5.631, 10.912], [6.05, 9.705, 0.429], [5.113, 3.19, 10.931], [11.059, 10.603, 0.29], [5.509, 7.473, 7.072], [8.372, 2.981, 9.284], [8.587, 10.364, 2.14], [8.899, 8.282, 7.461], [5.728, 6.317, 0.212], [2.947, 0.173, 0.318], [2.215, 0.562, 4.069], [10.653, 5.981, 9.686], [4.686, 7.901, 3.374]]}}, "structure_relaxed_by_dft": {"cubic_cell_side_angstrom": 11.167, "positions_angstrom": {"Nb": [[0.264, 2.877, 0.18], [0.788, 8.97, 6.038], [8.035, 1.138, 5.2], [9.01, 7.325, 1.546], [7.086, 4.838, 2.633], [9.329, 7.342, 4.592]], "O": [[1.742, 7.396, 6.36], [0.49, 1.344, 3.929], [1.416, 5.198, 3.968], [6.958, 2.722, 10.527], [1.024, 2.756, 9.564], [5.29, 9.362, 2.46], [2.124, 9.822, 7.23], [6.157, 7.974, 10.627], [10.033, 2.384, 8.099], [8.051, 6.537, 3.249], [4.162, 9.879, 0.213], [6.226, 4.688, 4.31], [5.773, 9.341, 7.465], [0.71, 0.923, 7.503], [9.567, 0.61, 6.02], [7.561, 8.706, 1.374], [3.165, 0.541, 5.699], [3.879, 6.798, 0.121], [0.393, 3.373, 2.078], [8.067, 1.131, 8.556], [0.511, 4.996, 8.027], [7.146, 11.094, 1.125], [0.605, 4.775, 10.889], [7.308, 7.325, 7.825], [9.325, 4.696, 9.486], [5.377, 6.566, 2.292], [10.493, 10.969, 9.691], [3.188, 5.071, 9.057], [9.192, 8.797, 3.196], [1.363, 10.123, 4.686], [10.06, 6.681, 0.148], [2.853, 7.78, 3.415], [9.733, 2.511, 10.861], [9.88, 7.519, 8.862], [2.635, 2.52, 7.436], [10.4, 6.543, 2.716], [5.561, 5.48, 7.036], [0.381, 3.328, 5.773], [5.681, 5.066, 10.064], [8.306, 3.625, 2.621], [4.301, 1.522, 0.358], [7.527, 3.788, 7.859], [3.299, 4.029, 0.268], [1.391, 6.815, 9.532], [7.635, 6.074, 0.898], [8.049, 2.975, 5.312], [1.638, 6.446, 1.329], [1.08, 1.119, 0.501], [0.181, 7.983, 4.32], [4.679, 2.927, 9.112], [8.338, 5.781, 5.663], [5.76, 4.273, 1.284], [2.605, 0.27, 9.596], [8.242, 8.538, 5.547], [4.642, 0.506, 7.985], [6.723, 0.478, 6.244], [5.391, 3.091, 6.325], [3.87, 7.354, 7.921], [10.593, 9.72, 7.175], [8.361, 10.054, 7.98], [9.881, 9.15, 0.772], [2.902, 4.952, 6.555], [2.675, 2.585, 3.935], [6.354, 10.558, 9.942], [2.908, 0.154, 2.368], [5.297, 7.719, 5.188], [10.019, 0.317, 1.675], [7.96, 0.163, 3.617], [10.291, 7.388, 6.335], [1.509, 9.799, 0.491]], "Ta": [[2.702, 0.396, 7.639], [4.201, 3.803, 7.489], [0.968, 3.239, 3.919], [1.181, 6.774, 3.085], [2.231, 6.229, 7.773], [6.371, 11.001, 8.109], [9.904, 0.335, 7.942], [0.692, 3.017, 7.678], [7.047, 4.479, 6.054], [2.481, 5.616, 10.892], [6.034, 9.662, 0.42], [5.089, 3.156, 10.936], [11.032, 10.591, 0.287], [5.512, 7.49, 7.072], [8.363, 2.977, 9.301], [8.567, 10.343, 2.128], [8.889, 8.291, 7.43], [5.74, 6.297, 0.216], [2.934, 0.121, 0.324], [2.225, 0.583, 4.058], [10.648, 5.984, 9.66], [4.718, 7.896, 3.369]]}}, "run_times": ["melt and quench on the learned potential PET-MAD-S 1.6 (with VASP's single points, to correct its pressure), 6 runs (98 atoms): 7,045 to 9,386 s each on 4 vCPUs (AMD EPYC).", "r²SCAN+rVV10 relaxation in VASP, 6 runs (98 atoms): 424 to 1,034 s each on 16 vCPUs (AMD EPYC, Intel Xeon).", "r²SCAN response to a field in VASP, 4 runs (98 atoms): 1,838 to 2,974 s each on 16 vCPUs (AMD EPYC, Intel Xeon).", "r²SCAN+rVV10 force constants in VASP, 4 runs (98 atoms): 598 to 805 s each on 16 vCPUs (AMD EPYC, Intel Xeon).", "r²SCAN+rVV10 elastic constants in VASP, 6 runs (98 atoms): 1,025 to 1,674 s each on 16 vCPUs (AMD EPYC, Intel Xeon).", "HSE06 levels in VASP, 4 runs (98 atoms): 252 to 311 s each on 16 vCPUs (AMD EPYC, Intel Xeon).", "r²SCAN optical spectrum in VASP, 4 runs (98 atoms): 658 to 973 s each on 16 vCPUs (AMD EPYC, Intel Xeon).", "r²SCAN response to a field in VASP (again, by damped steps, as the Born charges had missed their sum rule) (98 atoms): 5,507 s on 16 vCPUs (AMD EPYC)."]}